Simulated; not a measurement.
{"formula": "Ca2MnPt3Ge4", "space_group": "P-4m2", "property": "surface energy and work function", "of": {"face": "(1 1 2)", "termination": "PtGe, with Ca2MnPtGe2 at 0.62 Å beneath it as cut"}, "method": {"name": "r²SCAN on a slab", "program": "dft", "known_error": "In our r²SCAN tests on four faces of Fe and Ni, work functions were 0.25 to 1.0 eV too low, and Fe's mean surface energy matched measurement; other magnets' are untested."}, "notes": ["The slab was started in the crystal's magnetic order, and no other was tried at the face.", "The surface stress is rough: in our test on one face of a metal, it went from 0.8 to 1.9 N/m with the mesh and the thickness.", "The moments are sizes, for each element's outermost atoms, however deep those lie. Each is within a sphere whose radius is about 0.4 of its atom's shortest bond, so a change in that bond at the face changes the value by that alone.", "The cut breaks 11.1 Ca–Ge (3.23 to 3.36 Å), 8.3 Ca–Pt (3.26 to 3.37 Å), 8.3 Pt–Ge (2.50 to 2.55 Å), 2.8 Ca–Mn (3.37 Å), 2.8 Mn–Ge (2.55 Å) and 2.8 Mn–Pt (3.00 Å) bonds per nm², for the two new faces together.", "The slab is bare and stoichiometric. A learned potential (PET-OMat) chose its cut and starting positions, from which r²SCAN relaxed it. A reconstruction may have been missed, and no other thickness was tried.", "The values leave out spin–orbit coupling.", "The remaining notes are on the crystal's structure and ground state.", "r²SCAN can give a metal moments that are too large, or that the real one lacks, and can choose the wrong order."], "caution": "The crystal's structure or ground state is in some doubt; see the notes after the results.", "values": {"surface_energy_J_per_m2": 0.94, "work_function_eV": 4.12, "tensile_surface_stress_averaged_over_directions_N_per_m": 1.3, "outer_atoms_move_out_from_slab_middle_A": {"Pt": -0.35, "Ge": -0.14}, "moment_within_spheres_of_topmost_atoms_μB": {"Mn": 3.85}, "their_moment_within_spheres_in_the_crystal_μB": {"Mn": 3.72}}, "structure": {"cell": {"a": 4.236, "c": 10.479}, "sites": [["Ca", "2g", 0, 0.5, 0.2508], ["Mn", "1a", 0, 0, 0], ["Pt", "1b", 0.5, 0.5, 0], ["Pt", "2g", 0, 0.5, 0.6273], ["Ge", "1c", 0.5, 0.5, 0.5], ["Ge", "1d", 0, 0, 0.5], ["Ge", "2g", 0, 0.5, 0.8646]], "relaxed_in": "r²SCAN", "starting_structure": "a calculated one from the Alexandria database", "slab": {"atoms": 50, "thickness_A": 13.0, "surface_cell": {"a": 5.99, "b": 12.07, "gamma": 90.0}}}, "ground_state": {"method": "r²SCAN", "program": "dft", "energy_above_hull_meV_per_atom": 20, "magnetic_order": "ferromagnetic", "kind_of_order_is_decided_in_this_method": false}, "notes_on_the_results": {"notes": ["The remaining notes are on the crystal's structure and ground state.", "The magnetic order is undecided, since the lowest states are too close to rank with confidence."]}, "run_times": {"this_property": ["The learned potential PET-OMat, first guess at the structure, which DFT may not use (10 atoms): 9 s on 4 vCPUs (AMD EPYC).", "The learned potential PET-OMat, screening and relaxations of candidate slabs, 3 runs (at most 96 atoms): from 28 s (1 face) to 2.1 min (13 faces) on 16 vCPUs (Intel Xeon), summing to 3.1 min.", "r²SCAN relaxation in a fixed cell, 4 runs (spin-polarised, cell with vacuum): from 46 s (10 atoms, 81 k-points, 4 steps) to 7.4 min (50 atoms, 21 k-points, 7 steps) on 16 vCPUs (Intel Xeon), summing to 12 min.", "r²SCAN single point, 8 runs (spin-polarised): from 60 s (10 atoms, 1,248 k-points) to 5.7 min (50 atoms, 50 k-points, cell with vacuum) on 16 vCPUs (Intel Xeon), summing to 19 min.", "Together these used 9.0 vCPU-hours.", "These runs were for 4 cuts of its faces together."]}}